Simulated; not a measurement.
{"formula": "SrMg2Pt", "space_group": "Cmcm", "property": "phonon spectrum", "method": {"name": "harmonic phonons by finite displacements in r²SCAN", "program": "The DFT code for the forces and phonopy 4.13 for the interpolation, with our own scripts for the force constants and sums", "known_error": "In our tests on crystals that r²SCAN makes metals without moments, the entropy at 298 K was typically 2% from the measured one and at worst 13% too low (13 crystals), the highest optical frequency at Γ, without any longitudinal shift, typically 4% and at worst 14% (14), and the zone's boundary wasn't tested."}, "notes": ["The force constants are from frozen waves at 12 distinct wavevectors, on a superlattice that is at least 16 Å across.", "The electrons are smeared by 0.15 eV, which weakens any anomaly that comes from the Fermi surface.", "The sums over the modes are given whether or not the crystal survives to each temperature, and leave out anharmonicity, thermal expansion and the electrons' part.", "The k-points can move a metal's low modes far: in our tests a denser mesh raised one by half in one metal, and made a large imaginary one real in another.", "An instability that the Fermi surface causes between the calculated wavevectors could be missed, as could a weak one to a uniform strain.", "The Debye temperature is that of a Debye spectrum with the same mean frequency, and can lie far from the usual one, which rests on the sound waves.", "The dispersion's lines are in the reciprocal axes of the conventional cell, and run from Γ up to the wave that doubles the primitive cell. A point with * is interpolated, which is least sure for the lowest branches, and can make a real mode imaginary.", "Wavevectors q are in the reciprocal axes of the conventional cell. After ≡ comes the shortest equivalent one.", "The values leave out spin–orbit coupling."], "structure": {"cell": {"a": 4.338, "b": 11.295, "c": 8.131}, "sites": [["Sr", "4c", 0, 0.0515, 0.25], ["Mg", "8f", 0, 0.3297, 0.0617], ["Pt", "4c", 0, 0.7691, 0.25]], "relaxed_in": "r²SCAN", "starting_structure": "a calculated one from the Materials Cloud three-dimensional crystals database, as copied in the data set Massive Atomic Diversity"}, "values": {"has_imaginary_modes": false, "highest_frequency_cm-1": 281, "optical_frequencies_at_gamma_cm-1": [54, 78, 80, 89, 92, 93, 101, 102, 108, 159, 172, 188, 191, 201, 204, 205, 234, 260, 269, 269, 273], "frequencies_at_zone_boundary_cm-1": {"q = (0, 0, 1/2)": [36, 36, 50, 50, 67, 67, 87, 87, 91, 91, 106, 106, 172, 172, 181, 181, 197, 197, 230, 230, 265, 265, 267, 267], "q = (1, 0, 0) ≡ (0, 1, 0)": [42, 50, 63, 66, 71, 72, 74, 85, 87, 97, 105, 115, 150, 156, 192, 198, 202, 204, 216, 239, 259, 265, 269, 272], "q = (1/2, 1/2, 0)": [55, 62, 70, 73, 80, 84, 85, 96, 99, 101, 107, 109, 154, 159, 168, 177, 198, 201, 230, 232, 246, 248, 276, 277], "q = (1/2, 1/2, 1/2)": [58, 58, 70, 70, 86, 86, 92, 92, 98, 98, 108, 108, 156, 156, 172, 172, 203, 203, 230, 230, 259, 259, 265, 265], "q = (1, 0, 1/2) ≡ (0, 1, 1/2)": [60, 60, 64, 64, 66, 66, 80, 80, 85, 85, 113, 113, 153, 153, 195, 195, 201, 201, 232, 232, 263, 263, 269, 269]}, "dispersion_cm-1": {"(ζ, 0, 0)": {"ζ = 0": [0, 0, 0, 54, 78, 80, 89, 92, 93, 101, 102, 108, 159, 172, 188, 191, 201, 204, 205, 234, 260, 269, 269, 273], "ζ = 1/4*": [40, 45, 57, 63, 77, 79, 80, 89, 96, 104, 105, 110, 164, 166, 174, 182, 191, 203, 221, 238, 244, 260, 271, 279], "ζ = 1/2*": [55, 62, 69, 73, 79, 80, 86, 96, 99, 103, 106, 110, 151, 164, 169, 172, 198, 201, 226, 236, 246, 247, 275, 277], "ζ = 3/4*": [53, 55, 64, 68, 73, 84, 86, 88, 93, 96, 108, 113, 150, 158, 182, 186, 197, 201, 231, 238, 242, 258, 272, 279], "ζ = 1": [42, 50, 63, 66, 71, 72, 74, 85, 87, 97, 105, 115, 150, 156, 192, 198, 202, 204, 216, 239, 259, 265, 269, 272]}, "(0, ζ, 0)": {"ζ = 0": [0, 0, 0, 54, 78, 80, 89, 92, 93, 101, 102, 108, 159, 172, 188, 191, 201, 204, 205, 234, 260, 269, 269, 273], "ζ = 1/4*": [14, 17, 24, 56, 78, 79, 88, 90, 92, 99, 100, 109, 156, 178, 182, 192, 204, 204, 205, 235, 260, 269, 269, 273], "ζ = 1/2*": [27, 32, 45, 60, 76, 78, 85, 86, 90, 97, 98, 111, 155, 171, 186, 195, 204, 204, 210, 237, 260, 267, 269, 273], "ζ = 3/4*": [38, 44, 59, 64, 72, 76, 77, 85, 88, 97, 100, 114, 156, 158, 191, 198, 203, 204, 214, 239, 259, 266, 269, 272], "ζ = 1": [42, 50, 63, 66, 71, 72, 74, 85, 87, 97, 105, 115, 150, 156, 192, 198, 202, 204, 216, 239, 259, 265, 269, 272]}, "(0, 0, ζ)": {"ζ = 0": [0, 0, 0, 54, 78, 80, 89, 92, 93, 101, 102, 108, 159, 172, 188, 191, 201, 204, 205, 234, 260, 269, 269, 273], "ζ = 1/8*": [10, 12, 18, 53, 76, 80, 89, 90, 93, 99, 103, 108, 160, 172, 187, 192, 195, 203, 211, 234, 261, 269, 269, 272], "ζ = 1/4*": [20, 25, 34, 52, 70, 81, 86, 90, 92, 96, 104, 107, 163, 173, 185, 189, 193, 202, 218, 234, 262, 268, 268, 270], "ζ = 3/8*": [29, 37, 41, 56, 61, 78, 84, 91, 92, 92, 105, 106, 168, 174, 181, 184, 195, 200, 225, 233, 264, 266, 267, 268], "ζ = 1/2": [36, 36, 50, 50, 67, 67, 87, 87, 91, 91, 106, 106, 172, 172, 181, 181, 197, 197, 230, 230, 265, 265, 267, 267]}}, "density_of_states": {"bin_width_cm-1": 20, "percent_of_modes": [0, 2, 8, 12, 19, 9, 0, 5, 7, 8, 5, 8, 6, 11, 0]}, "mean_frequency_cm-1": 148, "mean_frequency_by_element_cm-1": {"Sr": 98, "Mg": 210, "Pt": 75}, "debye_temperature_of_the_mean_frequency_K": 284, "widest_gap_cm-1": 33, "branch_groups": [{"branches": 12, "range_cm-1": [0, 115], "kinetic_energy_percent": {"Pt": 48, "Sr": 46}}, {"branches": 12, "range_cm-1": [148, 281], "kinetic_energy_percent": {"Mg": 95}}], "zero_point_energy_meV_per_atom": 27.6, "vibrational_free_energy_meV_per_atom": {"50 K": 27, "100 K": 21, "200 K": -1, "298 K": -35, "600 K": -183, "1000 K": -437}, "vibrational_entropy_J_per_K_mol_atoms": {"50 K": 5.4, "100 K": 14.6, "200 K": 28.5, "298 K": 37.7, "600 K": 54.6, "1000 K": 67.3}, "isochoric_heat_capacity_J_per_K_mol_atoms": {"50 K": 9.4, "100 K": 17.1, "200 K": 22.3, "298 K": 23.7, "600 K": 24.6, "1000 K": 24.8}, "isochoric_specific_heat_at_298_K_J_per_g_K": 0.286, "mean_on_site_force_constant_N_per_m": {"Sr": 55, "Mg": 67, "Pt": 76}, "rms_displacement_along_one_axis_at_298_K_Å": {"Sr": 0.112, "Mg": 0.111, "Pt": 0.102}, "rms_displacement_along_one_axis_at_0_K_Å": {"Sr": 0.047, "Mg": 0.061, "Pt": 0.036}, "rms_displacement_by_axis_at_298_K_Å": {"Sr": {"a": 0.112, "b": 0.103, "c": 0.119}, "Mg": {"a": 0.105, "b": 0.123, "c": 0.103}, "Pt": {"a": 0.093, "b": 0.112, "c": 0.099}}}, "ground_state": {"method": "r²SCAN", "program": "dft", "energy_above_hull_meV_per_atom": 0, "magnetic_order": "none"}, "notes_on_the_results": {"notes": ["The zone's boundary is listed only where a wave doubles the cell. The softest mode there has 70% of its kinetic energy on Pt, 20% on Sr and 10% on Mg, and moves the atoms mostly along b. Pt moves furthest."]}, "run_times": {"this_property": ["r²SCAN single point (8 atoms, 576 k-points): 32 s on 4 vCPUs (AMD EPYC).", "r²SCAN single point, 64 runs: from 17 s (8 atoms, 576 k-points) to 4.0 min (48 atoms, 96 k-points) on 16 vCPUs, summing to 97 min.", "phonopy, phonon spectrum and thermal properties from given force constants (8 atoms): 2 s on 4 vCPUs (AMD EPYC).", "phonopy, phonon density of states from given force constants (8 atoms): 1 s on 4 vCPUs (AMD EPYC).", "phonopy, phonon dispersion from given force constants (8 atoms): 1 s on 4 vCPUs (AMD EPYC).", "Together these used 26 vCPU-hours."]}}